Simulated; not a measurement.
{"formula": "ZrRuAl", "space_group": "Cmcm", "property": "optical response and colour of a metal", "method": {"name": "r²SCAN", "program": "dft", "known_error": "In our tests on 21 metals, its reflectance near 633 nm missed the measured one by 4 percentage points in the median, but by 19 to 28 in copper, TiN and AuAl₂, and in an earlier test by 38 in VN."}, "notes": ["The spectrum is that of independent particles, without local fields or spin–orbit coupling. The free electrons' damping isn't calculated, but taken as 0.1 eV. The transitions between bands are smeared by 0.1 eV, and their lifetimes, which would smooth peaks and dips, are left out.", "A reflectance is a flat surface's at normal incidence, and the colour is that of its mirror reflection in daylight. They and ε are means over polarisations. The film is free-standing and has that mean ε, and the sunlight is AM1.5G. The sphere is far smaller than the wavelength, and a value for a range is a mean over photon energy.", "The lowest plasmon is taken as the first energy at which ε₁ rises through zero with an ε₂ under 2, or under 5 if that zero is sharp. The strongest peak of energy loss can lie far higher. Over 8 eV ε₁ often grazes zero, so the plasmon can be many eV wide, and another zero could have counted. Its energy hasn't been tested against measurement."], "structure": {"cell": {"a": 4.1, "b": 9.342, "c": 5.371}, "sites": [["Zr", "4c", 0, 0.2858, 0.25], ["Ru", "4c", 0, 0.5904, 0.25], ["Al", "4a", 0, 0, 0]], "relaxed_in": "r²SCAN", "starting_structure": "a calculated one from the Alexandria database"}, "values": {"unscreened_plasma_energy_of_free_electrons_eV": 4.72, "least_unscreened_plasma_energy_over_polarisations_eV": 3.86, "polarisation_of_plasmon_and_onset": "along a", "lowest_plasmon_eV": 17.65, "interband_onset_eV": null, "reflectance_percent": {"450 nm": 48, "550 nm": 50, "633 nm": 47, "650 nm": 47}, "permittivity_at_633_nm": {"ε1": 6.8, "ε2": 18}, "interband_ε2": {"0.5 eV": 61, "0.75 eV": 31, "1 eV": 21, "1.25 eV": 17, "1.5 eV": 17, "2 eV": 18, "3 eV": 16, "5 eV": 9.8}, "colour_CIELAB": {"L*": 76, "a*": -3, "b*": 2, "C*": 4}, "sunlight_absorbed_by_an_opaque_piece_percent": 45, "daylight_through_a_10_nm_film_percent": 23, "width_of_hyperbolic_range_eV": 0.0, "absorption_of_a_small_sphere_in_water_um2_per_um3": {"400 to 700 nm": 13, "700 to 1350 nm": 6.6}, "mean_interband_ε2_from_800_to_2500_nm": 26}, "ground_state": {"method": "r²SCAN", "program": "dft", "energy_above_hull_meV_per_atom": 65, "magnetic_order": "none"}, "notes_on_the_results": {"notes": ["The free electrons' plasma energy is 4.72 eV (5.8 along a, 3.9 along b and 4.3 along c). The plasmon is given for light polarised along a, where the crystal conducts best. That polarisation's ε₁ first rises through zero at 1.71 eV, but with an ε₂ of 12 that is too damped to count as a plasmon. The lowest zero that is sharp, or has little loss, is the plasmon at 17.65 eV.", "For light polarised along a, the ε₂ of the transitions between bands is already over 1 at 0.3 eV, the lowest energy that is looked at, so no onset is given. A clear window, in which it stays under 1 just above the plasmon, is looked for only where the plasmon lies under 5 eV.", "At 633 nm, depending on the polarisation, it reflects 43% along a, 49% along b and 50% along c, a contrast of 6 points by the unrounded values.", "The absorption of a small sphere of it in water has no strong, clear peak between 0.5 and 5 eV, but rises to 53 μm² per μm³ by 5 eV. The sphere's plasmon needs ε₁ near −3.5 and a small ε₂.", "From 3.55 eV to 4.49 eV, ε₁ is negative for one polarisation and positive for another, and that is the widest of several such stretches. But to count as hyperbolic it has to be larger in size than ε₂ in both, and no such range is 0.05 eV wide. Within that stretch it comes nearest at 3.79 eV, where ε is −3.0 + 17i along a, −2.7 + 19i along b and 2.5 + 14i along c."]}, "run_times": {"this_property": ["r²SCAN single point with independent-particle optics (6 atoms, 600 k-points, 300-point k-mesh for the optics, 84 bands, k·p interpolation between the k-points): 40 s on 4 vCPUs (AMD EPYC)."]}}